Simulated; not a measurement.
{"formula": "BaVMo2O8", "space_group": "P-3m1", "property": "relaxed structure and formation energy", "method": {"name": "r²SCAN+U (U = 1 eV on V and 2.7 eV on Mo)", "program": "dft", "known_error": "On oxides and halides with a U in our tests, it missed measured formation enthalpies by 0.03 eV per atom and volumes by 1% on average. Its competing phases and elements may have used any of our builds. Put on one zero, their energies agreed within 0.13 meV per atom in nine of ten, but about one magnetic run in fifty ended in another state."}, "notes": ["A learned potential took the relaxation's first steps, and DFT finished it. No distortion of lower symmetry was looked for, except any that an order of spins or orbitals brings, so the crystal may be unstable against one.", "The hull is built from a list of measured and predicted phases of these elements, in the same method. Most of those were relaxed by a learned potential and then loosely by DFT, which in a few left the potential's cell as it was.", "The energies of the metals with a U, and of O₂, F₂ and Cl₂, each have a shift that is fitted to measured formation enthalpies.", "A label such as O1 counts that element's sites, in the structure's order.", "The formation energy is relative to bcc Ba, V's fitted energy, Mo's fitted energy and O₂'s fitted energy.", "Our list of phases has no other structure of this formula, so none was compared.", "In our tests on oxides, the gap in r²SCAN with a U missed measured ones by 0.5 eV on average, and was about as often too wide as too narrow.", "r²SCAN+U can choose the wrong magnetic order, or give one to a crystal that really has none."], "caution": "Some of these results are doubtful; see the notes after them.", "values": {"formation_energy_eV_per_atom": -2.369, "energy_above_hull_meV_per_atom": 93, "band_gap_eV": 1.12, "gap_is_direct": true, "least_direct_gap_eV": 1.12, "density_g_per_cm3": 4.16, "volume_Å3_per_atom": 16.9, "magnetic_order": "ferromagnetic", "kind_of_order_is_decided_in_this_method": false, "net_moment_μB_per_formula_unit": 3.0, "dimensions_of_bonding": 3, "is_polar": false, "nearest_neighbours_Å": {"Mo–O": 1.76, "V–O": 2.05, "Ba–O": 2.8}, "neighbours": {"Ba": "12 O (6 at 2.80 and 6 at 3.31 Å)", "V": "6 O at 2.05 Å [VO₆ octahedron, angles 86 to 94°]", "Mo": "4 O (1 at 1.76 and 3 at 1.78 Å) [MoO₄ tetrahedron]", "O1": "1 Mo at 1.76 Å and 3 Ba at 3.31 Å", "O2": "1 Mo at 1.78 Å, 1 V at 2.05 Å (Mo–O–V 159°) and 1 Ba at 2.80 Å"}, "shortest_distances_of_other_pairs_Å": {"Ba–V": 3.55, "Ba–Mo": 3.75, "V–Mo": 3.77}, "lowest_mixture_of_other_formulas": [{"formula": "MoO2", "space_group": "P4_2/mnm", "share_of_atoms": 0.333, "formation_energy_eV_per_atom": -2.052, "structure_is_from": "the Materials Project"}, {"formula": "BaMoO4", "space_group": "I4_1/a", "share_of_atoms": 0.333, "formation_energy_eV_per_atom": -2.666, "structure_is_from": "the Materials Project"}, {"formula": "BaV3O8", "space_group": "P2_1/m", "share_of_atoms": 0.333, "formation_energy_eV_per_atom": -2.667, "structure_is_from": "the Materials Project"}], "energy_above_that_mixture_meV_per_atom": 93}, "structure": {"cell": {"a": 5.741, "c": 7.104}, "sites": [["Ba", "1a", 0, 0, 0], ["V", "1b", 0, 0, 0.5], ["Mo", "2d", "1/3", "2/3", 0.2471], ["O", "2d", "1/3", "2/3", 0], ["O", "6i", 0.1626, 0.8374, 0.3218]], "relaxed_in": "r²SCAN+U (U = 1 eV on V and 2.7 eV on Mo)", "before_relaxation": {"source": "a calculated one from the Alexandria database", "space_group": "P-3m1", "cell": {"a": 5.848, "c": 7.252}, "sites": [["Ba", "1a", 0, 0, 0], ["V", "1b", 0, 0, 0.5], ["Mo", "2d", "1/3", "2/3", 0.2462], ["O", "2d", "1/3", "2/3", 0.0006], ["O", "6i", 0.1628, 0.8372, 0.3191]]}}, "notes_on_the_results": {"notes": ["Another state ties with parallel spins, which are shown by convention.", "Through its 12 O, Ba shares faces with 2 V, and edges with 6 Ba and 6 Mo. Through its 6 O, V shares faces with 2 Ba, and corners with 6 Mo. Through its 4 O, Mo shares edges with 3 Ba, and corners with 3 V.", "The magnetic order is undecided, since the lowest states are too close to rank with confidence.", "The gap depends on the order: in r²SCAN+U and on the same k-points, another state, with opposed spins and no net moment, has a gap that is 0.12 eV wider.", "Occupations of the d shells' natural orbitals, out of 1 for each spin, with U = 2.7 eV on Mo and 1 eV on V: V, majority 0.90 × 3, 0.16 × 2 and minority 0.14 × 2, 0.05, 0.04 × 2; Mo, majority 0.46 × 2, 0.41 × 2, 0.39 and minority 0.38 × 3, 0.37 × 2.", "The band gap is direct, at L. Both edges of the gap belong to the majority spin."]}, "run_times": {"relaxation_and_ground_state": ["The learned potential PET-OMat, first guess at the structure, which DFT may not use (12 atoms): 14 s on 4 vCPUs (AMD EPYC).", "r²SCAN+U single point, 9 runs: from 8 s (12 atoms, 36 k-points, light settings) to 24 s (12 atoms, 243 k-points, spin-polarised) on 4 vCPUs (AMD EPYC), summing to 2.2 min.", "r²SCAN+U single point, 3 runs (spin-polarised): from 10 s (12 atoms, 288 k-points) to 19 s (48 atoms, 16 k-points, light settings) on 16 vCPUs (AMD EPYC), summing to 44 s.", "r²SCAN+U relaxation (12 atoms, 4×4×4 k-mesh, spin-polarised, 8 steps): 12 s on 16 vCPUs (AMD EPYC).", "r²SCAN+U single point with band energies, 2 runs (12 atoms, 288 k-points, spin-polarised): 12 s (bands at 13 k-points) and 13 s (bands at 38 k-points) on 16 vCPUs (AMD EPYC).", "Together these used 31 vCPU-minutes."]}}